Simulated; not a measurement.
{"material": "amorphous SiO₂/largely crystalline HfO₂ with an oxide layer of Ho, at 10.9×10¹⁴ cations/cm²", "family": "thinner and thicker dipole layers between amorphous silica and largely crystalline hafnia", "design": {"dopant": "Ho", "codopant": null, "share": 50, "cations": 12}, "added_cations_1e14_per_cm2": {"Ho": 10.88}, "method": "Learned potentials made this structure. NEP89 quenched the two films, and PET-MAD relaxed them, and then, with every mass set to 25 u, melted the middle of the stack at 5000 K, held it at 3200 K for 4.5 ps, cooled it to 1400 K in 9 ps and then to 100 K, and relaxed it. r²SCAN in our DFT code at 500 eV (PAW, Γ point, dipole correction) then relaxed it for up to 12 steps, towards 0.12 eV/Å. Atoms tagged 0 stayed where the potentials put them, and those tagged 2 moved as one body. The undoped stacks' and crystalline oxides' values were calculated beforehand in our DFT code, with the same PAW files. A threshold shift is the vacuum step of a blank, which is the same stack with a layer of HfO₂, less this stack's. The learned potential is poor for open 4f shells, so it melted Y in place of Ho, and only the DFT relaxation tells the two apart. There Ho is trivalent, with its 4f electrons held in the core, so their levels are left out of the gap. The blank's layer has as many cations as this one. What HSE06 adds to the blank is taken from a blank with eight. No cell was tested for whether bonds still join the silica to the hafnia.", "check_against_measurements": "At this dose the method failed its check. With La, Al and Y, mean shifts from the blank were 0.37 V off, where predicting no shift gives 0.29, though the three came out in the measured order. From the stack with no layer, which wasn't the check's zero, they were 0.20 V off. The measured values were interpolated or scaled from other doses, and the other elements and quantities are unchecked at this one. No measured shift was compared for Ho.", "limits": "There is no silicon channel, gate metal or fixed charge, and the layer was put at the interface by hand. The potentials have no explicit long-range electrostatics. PET-MAD's energies favour large dipoles more than r²SCAN's do, so it probably exaggerates differences between layers. The slab's free faces can set its gap. The melt's height is fixed by an assumed volume for each oxide, which the added thickness mostly repeats.", "note": "This is one small glass. Its step scatters from glass to glass by 0.6 to 1.2 V, depending on the layer, so only the mean of many is a prediction. A state's shares are as our DFT code divides it among the atoms, and another division would give other shares.", "caution": "Some of these results are doubtful; see the notes after them.", "zero_of_the_shifts": "The blank only adds HfO₂ to HfO₂, which should shift nothing, yet its vacuum step lies 0.41 ± 0.05 V from that of the stack with no layer, for an unknown cause. So the zero of these shifts is unsure by about that much, and those from the blank were mostly more negative than the measured ones.", "threshold_shift_of_all_cells_V": {"mean": -0.715, "standard_error": 0.075, "cells": 128, "mean_from_the_stack_with_no_layer": -0.305}, "r2SCAN": {"vacuum_step_hafnia_less_silica_eV": 0.292, "slab_gap_eV": 3.886, "highest_filled_state_shares": {"O": 0.94, "Si": 0.0, "Hf": 0.04, "Ho": 0.01}, "lowest_empty_state_shares": {"O": 0.71, "Si": 0.18, "Hf": 0.01, "Ho": 0.1}, "threshold_shift_V": -1.34, "largest_force_left_eV_per_angstrom": 0.099, "dopants": {"Ho": {"effective_coordination_number": 5.55, "oxygen_bond_angstrom": 2.251, "share_of_its_oxygens_on_Si": 0.4, "share_of_its_oxygens_on_Hf": 0.73}}, "Si_O_Si_bridges": 39, "oxygens_on_one_Si": 18, "O_O_bonds": 0}, "structure_from_the_learned_potentials": {"cell_angstrom": [10.5, 10.5, 30.0], "elements": "O O Si O O Si O O O O Si Si O Si O O Si Si Si O Si O O O Si Si O O O O Si Si O O O O Si O O O O O Si O Si Si O Si O O O O Si O O O O O O O O Si O Si Si Si O O Si O O O O O Hf O O O O O O Hf Hf Hf Hf O Hf Hf O O O O O O O Hf O Hf O O O O O O Hf O Hf Hf O O Hf O Hf O O O O O Hf Hf Hf O O Hf O O O Hf O O O Hf Hf O O Hf O O O O Hf Hf O O O O O O O Ho O Ho O O Ho Ho Ho O O O Ho O O O Ho Ho Ho O Ho O Ho O O Ho", "tags": "100111001101111001110010100101000110100000010100001100010110011111110101211221212111122111112222212112211222112221221111111122221112212212112222111111111111111111111111111111", "positions_angstrom": [[1.803, 5.506, 11.798], [4.109, 6.675, 7.255], [1.584, 4.051, 7.778], [5.752, 1.923, 12.046], [0.79, 8.0, 12.48], [1.0, 4.438, 10.859], [2.352, 7.379, 5.502], [8.678, 5.124, 7.395], [3.607, 1.612, 10.345], [8.711, 3.281, 9.449], [1.629, 8.667, 6.222], [8.983, 7.11, 14.935], [8.678, 3.177, 12.177], [1.763, 8.894, 9.403], [3.304, 2.324, 15.422], [1.655, 8.47, 7.849], [7.398, 9.168, 8.311], [1.926, 7.12, 11.735], [6.497, 9.869, 10.924], [3.302, 7.621, 12.383], [3.836, 0.393, 6.08], [2.869, 3.189, 7.31], [5.47, 8.85, 11.589], [0.127, 3.354, 7.614], [4.904, 7.469, 12.278], [7.943, 5.652, 6.031], [7.91, 9.407, 5.211], [0.639, 9.825, 10.119], [6.96, 10.434, 7.391], [1.833, 7.465, 10.148], [5.672, 6.67, 7.675], [6.789, 10.482, 5.77], [5.194, 10.15, 5.53], [3.172, 9.69, 9.675], [10.3, 0.186, 12.637], [5.534, 3.272, 6.436], [10.128, 0.52, 16.889], [0.074, 8.82, 5.734], [6.182, 8.06, 8.37], [6.534, 6.389, 6.344], [7.602, 4.289, 5.159], [2.514, 9.981, 5.828], [3.943, 3.288, 6.081], [7.533, 10.288, 12.078], [9.007, 8.393, 5.937], [3.12, 3.371, 14.156], [3.984, 0.674, 7.685], [2.973, 6.073, 6.249], [8.116, 2.613, 7.062], [3.692, 1.853, 5.326], [9.966, 5.076, 10.829], [1.688, 4.327, 9.391], [9.042, 3.619, 7.91], [3.614, 4.779, 5.427], [7.008, 1.477, 5.126], [5.198, 6.381, 11.11], [8.846, 6.849, 5.384], [0.859, 3.014, 11.582], [7.3, 4.965, 10.842], [8.65, 8.45, 7.535], [5.913, 5.393, 8.643], [4.124, 0.429, 9.287], [5.655, 0.198, 9.794], [8.656, 4.092, 10.856], [4.474, 2.594, 11.421], [5.807, 5.16, 10.271], [2.298, 0.078, 13.664], [4.828, 3.898, 10.544], [7.038, 2.917, 5.896], [7.753, 9.337, 9.888], [1.665, 5.462, 7.0], [3.353, 2.749, 12.618], [0.496, 6.069, 24.868], [8.107, 3.005, 14.914], [2.886, 0.847, 20.716], [8.136, 7.81, 22.859], [5.415, 0.814, 23.054], [6.434, 4.648, 19.935], [8.18, 2.558, 24.813], [6.755, 1.152, 18.42], [0.49, 2.569, 24.873], [7.224, 1.995, 16.59], [2.735, 7.859, 20.57], [7.936, 7.653, 17.532], [2.863, 7.748, 17.093], [0.488, 9.571, 24.874], [6.888, 4.309, 24.441], [8.09, 7.925, 20.801], [6.747, 7.627, 19.381], [5.881, 3.402, 16.943], [6.638, 0.698, 15.142], [4.03, 9.537, 21.175], [8.136, 4.307, 22.855], [8.18, 9.555, 24.819], [5.415, 4.314, 23.051], [1.638, 7.82, 24.445], [0.165, 0.817, 23.057], [0.025, 2.594, 19.077], [2.886, 7.826, 22.858], [6.921, 9.747, 20.716], [6.926, 2.41, 20.865], [8.136, 0.806, 22.861], [5.415, 7.818, 23.053], [8.903, 6.076, 21.259], [8.135, 4.206, 20.762], [0.163, 7.819, 23.058], [4.3, 2.565, 23.34], [6.886, 7.81, 24.444], [9.368, 4.236, 19.143], [1.566, 5.96, 20.272], [1.636, 0.819, 24.448], [8.185, 6.054, 24.814], [9.551, 2.564, 23.342], [9.448, 2.595, 21.217], [5.739, 2.563, 24.868], [2.931, 9.571, 24.818], [3.97, 0.887, 19.065], [9.452, 9.42, 21.169], [2.764, 4.392, 20.698], [0.723, 9.408, 14.167], [0.027, 9.455, 19.252], [1.687, 8.754, 15.746], [1.588, 9.735, 20.542], [8.081, 0.856, 20.771], [2.886, 4.317, 22.855], [2.936, 6.069, 24.809], [2.934, 2.572, 24.817], [9.553, 6.063, 23.342], [1.622, 2.549, 20.344], [9.373, 8.459, 14.095], [3.995, 6.12, 21.146], [9.549, 9.566, 23.345], [6.885, 0.809, 24.445], [1.469, 8.056, 18.635], [5.742, 6.063, 24.865], [4.303, 6.066, 23.336], [7.421, 7.411, 15.381], [0.165, 4.314, 23.057], [4.042, 2.607, 21.22], [0.205, 0.52, 15.376], [1.641, 4.317, 24.443], [4.299, 9.567, 23.343], [5.738, 9.562, 24.871], [2.886, 0.823, 22.861], [1.011, 0.636, 17.835], [9.269, 1.884, 17.152], [7.006, 5.93, 17.42], [4.08, 9.399, 16.455], [9.341, 7.727, 19.144], [5.9, 9.105, 15.254], [1.124, 3.757, 17.872], [2.972, 4.308, 16.811], [1.582, 3.837, 14.377], [9.598, 0.776, 19.464], [5.494, 9.707, 19.02], [2.58, 0.433, 16.054], [1.634, 1.011, 11.808], [9.472, 9.62, 17.359], [9.134, 5.789, 14.046], [4.388, 6.302, 16.764], [7.443, 1.656, 13.274], [3.955, 7.925, 18.96], [1.808, 6.092, 16.818], [9.606, 6.893, 16.449], [9.511, 9.118, 11.575], [9.944, 3.868, 13.951], [0.278, 5.92, 18.33], [6.635, 9.092, 17.23], [5.416, 2.71, 19.306], [4.191, 4.513, 14.549], [5.309, 6.073, 18.876], [3.766, 4.31, 18.945], [5.487, 7.308, 13.752], [5.997, 5.442, 15.525]]}, "structure_after_r2SCAN": {"cell_angstrom": [10.5, 10.5, 30.0], "elements": "O O Si O O Si O O O O Si Si O Si O O Si Si Si O Si O O O Si Si O O O O Si Si O O O O Si O O O O O Si O Si Si O Si O O O O Si O O O O O O O O Si O Si Si Si O O Si O O O O O Hf O O O O O O Hf Hf Hf Hf O Hf Hf O O O O O O O Hf O Hf O O O O O O Hf O Hf Hf O O Hf O Hf O O O O O Hf Hf Hf O O Hf O O O Hf O O O Hf Hf O O Hf O O O O Hf Hf O O O O O O O Ho O Ho O O Ho Ho Ho O O O Ho O O O Ho Ho Ho O Ho O Ho O O Ho", "tags": "100111001101111001110010100101000110100000010100001100010110011111110101211221212111122111112222212112211222112221221111111122221112212212112222111111111111111111111111111111", "positions_angstrom": [[1.807, 5.583, 11.8], [4.109, 6.675, 7.255], [1.584, 4.051, 7.778], [5.949, 1.638, 11.996], [0.896, 8.158, 12.362], [1.065, 4.53, 10.817], [2.352, 7.379, 5.502], [8.678, 5.124, 7.395], [3.74, 1.588, 10.275], [8.672, 3.337, 9.44], [1.629, 8.667, 6.222], [9.267, 7.182, 14.626], [8.738, 3.377, 12.077], [1.816, 8.895, 9.393], [3.706, 2.407, 15.163], [1.655, 8.47, 7.849], [7.398, 9.168, 8.311], [2.006, 7.19, 11.724], [6.513, 9.782, 10.923], [3.367, 7.594, 12.457], [3.836, 0.393, 6.08], [2.869, 3.189, 7.31], [5.455, 8.676, 11.346], [0.127, 3.354, 7.614], [4.941, 7.374, 12.2], [7.943, 5.652, 6.031], [7.91, 9.407, 5.211], [0.691, 9.842, 10.072], [6.96, 10.434, 7.391], [1.973, 7.467, 10.122], [5.672, 6.67, 7.675], [6.789, 10.482, 5.77], [5.194, 10.15, 5.53], [3.223, 9.674, 9.638], [10.164, 0.424, 12.425], [5.534, 3.272, 6.436], [10.59, 0.842, 16.591], [0.074, 8.82, 5.734], [6.182, 8.06, 8.37], [6.534, 6.389, 6.344], [7.602, 4.289, 5.159], [2.514, 9.981, 5.828], [3.943, 3.288, 6.081], [7.491, 9.99, 12.191], [9.007, 8.393, 5.937], [3.433, 3.452, 13.935], [3.984, 0.674, 7.685], [2.973, 6.073, 6.249], [8.116, 2.613, 7.062], [3.692, 1.853, 5.326], [10.068, 5.179, 10.602], [1.783, 4.292, 9.383], [9.042, 3.619, 7.91], [3.614, 4.779, 5.427], [7.008, 1.477, 5.126], [5.05, 6.173, 11.11], [8.846, 6.849, 5.384], [0.891, 3.156, 11.637], [7.442, 5.272, 10.753], [8.65, 8.45, 7.535], [5.913, 5.393, 8.643], [4.202, 0.38, 9.262], [5.73, 0.111, 9.733], [8.718, 4.278, 10.773], [4.738, 2.437, 11.359], [5.908, 5.132, 10.254], [2.377, 0.155, 13.219], [5.273, 3.674, 10.475], [7.038, 2.917, 5.896], [7.816, 9.352, 9.874], [1.665, 5.462, 7.0], [3.554, 2.798, 12.421], [0.887, 6.279, 24.393], [8.616, 2.914, 14.641], [3.273, 1.039, 20.248], [8.527, 8.02, 22.384], [5.807, 1.025, 22.579], [6.739, 4.839, 19.534], [8.572, 2.768, 24.339], [7.286, 1.274, 18.218], [0.882, 2.779, 24.398], [7.692, 2.08, 16.304], [3.094, 8.044, 20.148], [8.182, 7.736, 17.182], [3.2, 7.889, 16.688], [0.88, 9.782, 24.399], [7.279, 4.519, 23.966], [8.459, 8.127, 20.367], [7.047, 7.788, 19.018], [6.367, 3.461, 16.585], [7.062, 0.775, 14.892], [4.444, 9.741, 20.697], [8.527, 4.517, 22.381], [8.572, 9.765, 24.344], [5.806, 4.524, 22.576], [2.029, 8.03, 23.97], [0.557, 1.027, 22.582], [0.335, 2.871, 18.791], [3.277, 8.036, 22.383], [7.304, 9.924, 20.334], [7.293, 2.645, 20.488], [8.527, 1.016, 22.386], [5.806, 8.028, 22.578], [9.31, 6.29, 20.788], [8.454, 4.451, 20.318], [0.555, 8.029, 22.583], [4.691, 2.775, 22.865], [7.278, 8.02, 23.969], [9.654, 4.505, 18.689], [1.94, 6.171, 19.886], [2.027, 1.029, 23.973], [8.576, 6.264, 24.339], [9.942, 2.774, 22.868], [9.815, 2.855, 20.719], [6.13, 2.773, 24.393], [3.323, 9.781, 24.344], [4.383, 1.053, 18.587], [9.842, 9.599, 20.704], [3.107, 4.538, 20.237], [0.854, 9.638, 14.021], [0.4, 9.645, 18.842], [1.915, 8.986, 15.478], [1.986, 9.921, 20.107], [8.404, 1.072, 20.246], [3.278, 4.528, 22.38], [3.328, 6.28, 24.334], [3.325, 2.783, 24.342], [9.944, 6.274, 22.867], [2.0, 2.721, 20.0], [9.528, 8.617, 13.851], [4.38, 6.328, 20.662], [9.94, 9.776, 22.87], [7.276, 1.02, 23.97], [1.81, 8.212, 18.239], [6.134, 6.273, 24.39], [4.695, 6.276, 22.862], [7.694, 7.423, 15.036], [0.556, 4.524, 22.582], [4.44, 2.796, 20.741], [0.618, 0.903, 15.054], [2.032, 4.527, 23.968], [4.69, 9.777, 22.869], [6.129, 9.773, 24.397], [3.278, 1.034, 22.387], [1.498, 0.832, 17.476], [9.766, 2.21, 16.914], [7.244, 6.044, 17.096], [4.412, 9.441, 15.863], [9.661, 7.948, 18.685], [6.301, 9.219, 14.841], [1.532, 4.082, 17.726], [3.213, 4.512, 16.464], [1.929, 3.948, 14.293], [10.062, 0.981, 19.096], [5.868, 9.849, 18.707], [2.982, 0.549, 15.77], [1.608, 1.095, 11.535], [9.879, 9.939, 16.929], [9.519, 5.878, 13.742], [4.651, 6.369, 16.432], [7.919, 1.554, 13.037], [4.295, 8.144, 18.508], [2.076, 6.293, 16.398], [9.902, 7.06, 16.126], [9.547, 9.138, 11.55], [10.306, 3.916, 13.733], [0.618, 6.161, 18.004], [6.935, 9.214, 16.843], [5.81, 2.894, 18.903], [4.52, 4.6, 14.212], [5.569, 6.25, 18.544], [4.151, 4.45, 18.517], [5.702, 7.279, 13.582], [6.254, 5.555, 15.223]]}, "notes_on_the_results": {"known_limit": "Where our DFT code holds a lanthanide's 4f shell in the core, it uses pslibrary's PAW files with an added f projector. That projector was set by agreement with VASP, so a repeat in VASP isn't wholly independent. "}, "run_times": ["melt and quench of 2 cells with the learned potential PET-MAD, 64 runs (174 atoms): 2,765 to 5,926 s each on 4 vCPUs (AMD EPYC, Intel Xeon).", "r²SCAN relaxation in our DFT code, 128 runs (174 atoms): 174 to 1,104 s each on 16 vCPUs (AMD EPYC, Intel Xeon).", "HSE06 single point in our DFT code, 4 runs (174 atoms): 585 to 1,023 s each on 16 vCPUs (AMD EPYC, Intel Xeon)."]}